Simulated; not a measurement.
{"formula": "Mg2Ir5AlB2", "space_group": "P4/mbm", "property": "surface energy and work function", "of": {"face": "(1 0 0)", "terminations": ["B, with Ir at 0.51 Å beneath it as cut", "Mg, with Ir at 0.35 Å beneath it as cut"]}, "method": {"name": "r²SCAN on a slab", "program": "dft", "known_error": "In our r²SCAN tests, work functions were 0.2 eV too low on average and up to 0.7 (37 faces of 16 crystals), and five elements' mean surface energies within 21% of measurement; compounds' are untested."}, "notes": ["The surface stress is rough: in our test on one face of a metal, it went from 0.8 to 1.9 N/m with the mesh and the thickness.", "The cut breaks 21.9 Mg–Ir (2.76 to 2.93 Å), 14.6 Ir–Ir (2.77 to 3.00 Å), 10.9 Mg–B (2.62 to 2.88 Å), 7.3 Ir–Al (2.57 Å) and 7.3 Ir–B (2.16 Å) bonds per nm², for the two new faces together.", "The slab's two sides differ, so its energy and stress are their means, and any pair of numbers is in the order of the terminations.", "The slab is bare and stoichiometric. A learned potential (PET-OMat) chose its cut and starting positions, from which r²SCAN relaxed it, with its middle held. A reconstruction may have been missed, and no other thickness was tried.", "The values leave out spin–orbit coupling."], "caution": "Some of these results are doubtful; see the notes after them.", "structure": {"cell": {"a": 9.387, "c": 2.919}, "sites": [["Mg", "4g", 0.1766, 0.6766, 0], ["Ir", "2c", 0, 0.5, 0.5], ["Ir", "8j", 0.0712, 0.2141, 0.5], ["Al", "2a", 0, 0, 0], ["B", "4g", 0.3741, 0.8741, 0]], "relaxed_in": "r²SCAN", "starting_structure": "a calculated one from the Materials Project", "slab": {"atoms": 40, "thickness_A": 18.8, "surface_cell": {"a": 2.92, "b": 9.39, "gamma": 90.0}}}, "values": {"mean_surface_energy_J_per_m2": 2.36, "work_function_eV": [5.13, 4.57], "mean_tensile_surface_stress_averaged_over_directions_N_per_m": 1.5, "outer_atoms_move_out_from_slab_middle_A": [{"B": -0.49}, {"Mg": -0.21}]}, "ground_state": {"method": "r²SCAN", "program": "dft", "energy_above_hull_meV_per_atom": 0, "magnetic_order": "none"}, "notes_on_the_results": {"notes": ["The final run, on a finer mesh than the relaxation's, leaves forces of up to 0.11 eV/Å, so the moves are rough."]}, "run_times": {"this_property": ["The learned potential PET-OMat, first guess at the structure, which DFT may not use (20 atoms): 7 s on 4 vCPUs (Intel Xeon).", "The learned potential PET-OMat, screening and relaxations of candidate slabs, 3 runs (at most 112 atoms): from 45 s (1 face) to 2.4 min (9 faces) on 16 vCPUs, summing to 4.2 min.", "r²SCAN relaxation in a fixed cell, 3 runs (cell with vacuum): from 53 s (40 atoms, 52 k-points, 5 steps) to 4.2 min (60 atoms, 26 k-points, 8 steps) on 16 vCPUs, summing to 9.0 min.", "r²SCAN single point, 3 runs (cell with vacuum): from 77 s to 2.7 min (both of those: 60 atoms, 57 k-points) on 16 vCPUs, summing to 6.5 min.", "r²SCAN single point, 5 runs: from 80 s (20 atoms, 950 k-points) to 5.0 min (40 atoms, 95 k-points, cell with vacuum) on 4 vCPUs, summing to 15 min.", "r²SCAN relaxation in a fixed cell, 2 runs (40 atoms, 39 k-points, cell with vacuum): 3.0 min (6 steps) and 7.0 min (7 steps) on 4 vCPUs (Intel Xeon 6975P-C).", "Together these used 6.9 vCPU-hours.", "These runs were for 5 cuts of its faces together."]}}